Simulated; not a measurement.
{"fragment": "H", "formula": "H", "covered_by": "PF3*, 3 in the cell, or 3.2 a nm²", "face": "NiAl(110)", "about": "Part of a network of reactions for the thermal atomic layer deposition of NiAl on itself. The slab was cut from the crystal at rev-vdW-DF2's lattice (a = 2.881 Å), and is 6.2 Å thick, with its lowest 50% of atoms held and Al and Ni outermost. In rev-vdW-DF2 it had the lowest surface energy of 8 endings of 5 low-index faces that aren't polar, each in its smallest cell, at chemical potentials midway between those of the film's equilibria with its two neighbouring solids. In rev-vdW-DF2's tests of this slab with Cl, CO and an adatom, a finer k-mesh than the energies' moved an energy of adsorption by up to 0.02 eV (1.2%), a wider cell (where the site was the same) by 0.01 eV (1.1%), and more held layers by 0.04 eV (2.9%), where the percentages are of those energies' mean size.", "method": "Plane-wave PAW DFT in our DFT code. rev-vdW-DF2 made the structures and vibrations, from starts that learned potentials proposed, and r²SCAN+rVV10, optB88-vdW and RPBE are single points on those structures. optB88-vdW is close kin to rev-vdW-DF2, so their agreement shows little. RPBE has no dispersion, so it binds large fragments too weakly, to the slab and to each other. A star marks what is adsorbed. Energies are electronic, with no zero-point energy unless they say so. PET-MAD ran with D3 dispersion. The slab is Al32Ni32, with its lowest 32 atoms held, in a cell of 0.94 nm² by 22.5 Å, with a dipole correction. Its k-mesh is 2×2 shifted for structures and 3×3 for energies, which are extrapolated from a Gaussian smearing of 0.2 eV. Each energy had a search for lower electronic states. rev-vdW-DF2's also tested for a magnet, and the other methods have spin only where it found one. In a bond or a structure the slab's atoms are marked (s) and the layer's (l), and z is from the slab's highest atom under the layer alone. Atoms count as bonded within 1.22 times the sum of their covalent radii plus 0.1 Å, and hollows of different stacking aren't told apart. Wavenumbers are with the slab held still, so by the reduced mass the stretch of a bond to one of its atoms is too low, by up to about half where that atom is much the lighter. The layer is held still too, so the stretch of a heavy atom's bond to one of its light atoms can be several times too low. The layer's copies are spectators, and whatever the equation names is added to them. Every structure has that same count, which stay whole on the slab but are arranged anew, and its energy is taken against the layer alone, as its own search arranged it, which needn't be the lowest way. What is added can squeeze the spectators into the rest of a small cell, which can cost more than on a wide face at this coverage. Only a metal atom that is added, bare or in a complex, may bond to spectators, and not if one of its ligands is their like. Any other bond to one counts as another species, and so as another step. Whether such a layer would form, or last at a process's temperature, isn't tested here.", "the_layer_alone_in_rev-vdW-DF2": {"copies_by_their_bonds": {"P to 1 Ni": 3}}, "known_errors": ["Against 9 binding energies of H, O and small molecules on Ru, Rh and Ir, derived from measurements, the mean absolute error was 0.33 eV (29% of the mean size) in rev-vdW-DF2, 0.49 (43%) in r²SCAN+rVV10, 0.33 (29%) in optB88-vdW and 0.29 (25%) in RPBE. In rev-vdW-DF2, all of them were too strong. RPBE's error is mostly that of NH₃ and two alkanes, which it binds too weakly or not at all. In rev-vdW-DF2, 7 differences between them of over 0.2 eV (0.61 on average) were 25% off, and 100% had the right sign. So rev-vdW-DF2 missed our pass mark (0.2 eV and 25%, with differences under 50% off and 85% right in sign). Trends between faces are barely tested. No measured case had a halogen, a precursor or a large ligand, or was on Mo or a compound.", "That check is of clean faces. Among spectators only two values were checked, water's binding among O on Ru and CO's barrier to burning among O on Rh (with 0.44 of a layer, against the measured 0.5), and the mean absolute error was 0.18 eV (20% of the mean size) in rev-vdW-DF2, 0.33 (37%) in r²SCAN+rVV10, 0.18 (21%) in optB88-vdW and 0.27 (30%) in RPBE. These are too few for a pass.", "A lower arrangement may exist. A fragment that is no step's reactant has seldom had such a start.", "Of 161 random states and tops on covered faces, a search twice as long from another seed found one lower by over 0.1 eV for 29 (18%), by 1.12 eV at most, and only a higher one for 25. It found one for 1 of the 2 that had none.", "In 14 random cases with no spin in the narrower cells, VASP's r²SCAN+rVV10 gave the saddles' heights over their two ends within 0.008 eV of this program's on average (1.0% of their mean size), and 0.04 eV at worst."], "search": "The learned potential PET-MAD relaxed 72 starts, and then 32 changes to the lowest. Another learned potential relaxed the lowest again. DFT relaxed 5 of the proposed structures.", "reaction": "0.5 H2(g) → H*", "its_energy_eV": {"covered": {"rev-vdW-DF2": -0.31, "r²SCAN+rVV10": -0.45, "optB88-vdW": -0.26, "RPBE": -0.2, "range": "0.25 eV, 82% of their mean size (0.19 eV without RPBE)", "signs": "agree"}, "clean": {"rev-vdW-DF2": -0.31, "r²SCAN+rVV10": -0.45, "optB88-vdW": -0.25, "RPBE": -0.18}}, "rise_from_the_clean_face_eV": {"rev-vdW-DF2": -0.01, "r²SCAN+rVV10": 0.0, "optB88-vdW": -0.01, "RPBE": -0.03, "range": "0.03 eV, of values near zero (0.01 eV without RPBE)", "signs": "too near zero to tell"}, "in_rev-vdW-DF2": {"bonded": "H to 1 Al and 2 Ni", "bonded_on_the_clean_face": "H to 1 Al and 2 Ni", "bonds_to_the_slab_Å": {"H1–Ni(s)": [1.69, 1.71], "H1–Al(s)": [2.0]}, "bader_charge_e": -0.4, "work_function_eV": {"the_layer_alone": 5.2, "with_it": 5.18}, "wavenumbers_cm-1": "462 983 1104", "to_the_nearest_spectators_Å": ["H1–F(l) 3.41", "H1–F(l) 3.87", "H1–P(l) 4.49"], "structure_Å": "H1 0.00 0.00 0.72; Al(s) 1.44 -1.07 -0.17; Ni(s) 0.52 1.26 -0.28; Ni(s) -1.04 -0.96 -0.23; F(l) 2.55 -0.75 2.87; F(l) -2.01 2.52 2.87; P(l) 2.21 3.66 2.10"}, "run_times": ["a search for a fragment's layers with the learned potential PET-MAD (96 atoms): 1,125 s on 16 vCPUs (AMD EPYC).", "anneals by molecular dynamics, and relaxations with a learned potential, and not DFT (76 atoms): 105 s on one shared H100.", "relaxations with a learned potential, and not DFT, 2 runs (76 to 77 atoms): 1 to 3 s each on one shared H100.", "rev-vdW-DF2 relaxation of a slab in our DFT code, 9 runs (76 to 77 atoms): 34 to 152 s each on 16 vCPUs (AMD EPYC, Intel Xeon).", "rev-vdW-DF2 single point on a slab in our DFT code, with a search for lower electronic states, 3 runs (76 to 77 atoms): 24 to 385 s each on 16 vCPUs (AMD EPYC, Intel Xeon).", "a search for a fragment's poses with the learned potential PET-MAD (65 atoms): 31 s on 16 vCPUs (AMD EPYC).", "a search for a fragment's poses among spectators with the learned potential PET-MAD (77 atoms): 198 s on 16 vCPUs (Intel Xeon).", "r²SCAN+rVV10 single point on a slab in our DFT code, with a search for lower electronic states, 2 runs (76 to 77 atoms): 70 to 244 s each on 16 vCPUs (AMD EPYC, Intel Xeon).", "optB88-vdW single point on a slab in our DFT code, with a search for lower electronic states, 2 runs (76 to 77 atoms): 23 to 69 s each on 16 vCPUs (AMD EPYC, Intel Xeon).", "RPBE single point on a slab in our DFT code, with a search for lower electronic states, 2 runs (76 to 77 atoms): 19 to 33 s each on 16 vCPUs (AMD EPYC, Intel Xeon).", "rev-vdW-DF2 force constants of an adsorbate by finite differences in our DFT code (77 atoms): 76 s on 16 vCPUs (Intel Xeon)."]}